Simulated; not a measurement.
{"formula": "BaCaZr2O6", "space_group": "P4/mmm", "property": "Bader charges", "method": {"name": "r²SCAN, with Bader's analysis of the density", "program": "our DFT code", "known_error": "In our tests on over 100 crystals, our DFT code's and VASP's mean charges of an element differed by 0.01 e in the median, and by about 0.3 e at most, in perchlorates, where our DFT code's match a calculation with all the electrons."}, "notes": ["A Bader charge is not an oxidation state: in a salt it's usually smaller, and in an alloy it also counts how the atoms share the space.", "Our own script averages the atoms' charges, and gives any maximum of the density on a bond between two like atoms of a non-metal or metalloid to those atoms.", "The remaining notes are on the crystal's structure and ground state.", "The gap in r²SCAN is typically 20 to 30% too narrow, by our tests."], "caution": "The crystal's structure or ground state is in some doubt; see the notes after the results.", "structure": {"cell": {"a": 4.158, "c": 8.312}, "sites": [["Ba", "1a", 0, 0, 0], ["Ca", "1b", 0, 0, 0.5], ["Zr", "2h", 0.5, 0.5, 0.2556], ["O", "1c", 0.5, 0.5, 0], ["O", "1d", 0.5, 0.5, 0.5], ["O", "4i", 0, 0.5, 0.2608]], "relaxed_in": "r²SCAN", "starting_structure": "a calculated one from the Materials Project"}, "values": {"mean_charges_e": {"Ba": 1.57, "Ca": 1.67, "Zr": 2.65, "O": -1.42}, "mean_basin_volumes_Å3": {"Ba": 22.7, "Ca": 13.9, "Zr": 9.6, "O": 14.6}}, "ground_state": {"method": "r²SCAN", "program": "our DFT code", "energy_above_hull_meV_per_atom": 98, "magnetic_order": "none"}, "notes_on_the_results": {"notes": ["The remaining notes are on the crystal's structure and ground state.", "Another structure of this formula, one from the Materials Project in space group Imm2, lies 54 meV per atom below the crystal."]}, "run_times": {"this_property": ["Our DFT code, r²SCAN single point with Bader charges (10 atoms, 294 k-points): 8 s on 4 vCPUs (AMD EPYC)."]}}